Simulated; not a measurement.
{"what": "The passage of one Rh atom through monolayer 1H-MoS₂ with two S vacancies, one in each face and as close as they can be, at 4% biaxial tension.", "series": ["Metals through monolayer 1H-MoS₂ with two S vacancies, one in each face and as close as they can be, at 4% biaxial tension (the metal changes)", "Rh through monolayer 1H-MoS₂ with two S vacancies, one in each face and as close as they can be, under biaxial tension (the strain changes)"], "method": "Plane-wave PAW DFT in our DFT code, with a smooth cutoff about 450 eV, Gaussian smearing of 0.01 eV, a dipole correction and a search for lower electronic states at each minimum and top. Structures, and every value that names no other method, are from r²SCAN+rVV10 on Γ alone, at its own lattice constant. The values of HSE06+rVV10, rev-vdW-DF2, RPBE are single points at those structures, and not their own minima or saddles. HSE06's rVV10 has our DFT code's own fitted damping. RPBE has no dispersion. Each value under energies includes the change that r²SCAN+rVV10 gave on a Γ-centred 3×3 k-mesh. The periodic cell is neutral, with one guest, and the sheet free-standing, with no substrate, metal film or field. Energies are static, with no zero-point or thermal terms, and with collinear spin and no spin–orbit coupling.", "search": "The learned potential PET-MAD-S 1.6 proposed the structures: it dropped the atom on up to ten spots of each face (or of one, where they're alike) and put it at 16 random places in the sheet, all within 2.5 Å of the defect's middle, and relaxed 8 ways through, of which 1 had its minima relaxed in DFT. The minima and tops given here were then relaxed in r²SCAN+rVV10, with every atom free and the cell fixed, the tops by a climbing elastic band. The atom was also dropped into the widest channel in r²SCAN+rVV10 itself. The path is the lowest over all those hops, which may be joined through copies by symmetry. Hops that looked far lower than the highest weren't climbed. No search was made for a path on which one of the sheet's atoms goes on in the guest's place, so a lower route may exist. Bands were split at their relaxed dips, which then count as stops. The landings and the path were chosen on the coarser k-mesh. In choosing the deepest minimum, one more within 0.15 eV of the lowest was also compared on the finer one.", "lab_check": "The barriers are unchecked, as we found no measured one for a metal's passage through a known opening. Against related measurements, mostly on supported sheets or bulk crystals, r²SCAN+rVV10 missed two of our marks. Taking a top under the free atom's energy plus 0.3 eV as passable, it gave 4 of 5 reported outcomes (3 of them inferred with DFT's help), but not the only one that was blocked, Au at bilayer silica. For K on graphene it gave a binding 46% (0.46 eV) stronger, and a height just over 7% lower, than those on graphite, against marks of 25% and 7%. It met our marks on 6 bond lengths in graphene's holes (1.2% off on average; 4 are EXAFS fits of N-doped carbon powders) and on adatoms' sites and magnetism (5 of 6 right, but not Co's site).", "known_errors": "The search can miss a lower path or minimum. A second one, with other random starts and twice the effort, moved 5 of 58 random cases' barriers by over 0.1 eV: one down by 0.4 eV (53%), and four up by 8 to 14%. Another learned potential led DFT to a barrier over 0.1 eV lower in 2 of 27 (by 4 to 5%), and to such a deeper minimum in 1 of 28 (by 7% of its binding). Cells about twice as large moved 10 barriers by 0.05 eV on average (1.5% of their mean, but 45% of the smallest), and their binding energies by up to 7%, though the cases that depend most on the k-mesh weren't among them. In 4 cases VASP, on the same structures, differed by up to 0.02 eV in the barrier (at most 8%) and up to 0.13 eV in the binding energy (29% of that one).", "definitions": "A minimum counts if the guest has pulled none of the sheet's atoms from its place and lies within 3.3 Å of the defect's axis, or else only where no other was found. A landing is the lowest such one that an atom dropped from that side relaxed into, which can lie within the sheet, or at which the proposed paths stopped at over 2.1 Å from the middle on that side, if the way from there has the same top. A barrier is the path's top over that landing, so it leaves out the energy to get away again afterwards. The binding energy is the free atom's and the empty sheet's, less that of the deepest minimum that counts, which needn't lie on the path. A height is over the sheet's middle plane, as that lies about the atom. The solid metal is fcc Rh. Where the atom slides on from such a landing, over humps of under 0.1 eV, to a minimum that still lies over 0.2 Å on its side, that is the landing instead.", "doubts": ["Some of these results are doubtful; see the notes after them."], "empty_sheet": {"cell": "Mo27S52", "unstrained_lattice_constant_A": 3.172, "faces_are_alike": true, "widest_straight_channel_radius_to_the_nuclei_A": 1.82, "cell_moment_muB": {"r²SCAN+rVV10": 0.0, "HSE06+rVV10": 0.0, "rev-vdW-DF2": 0.0, "RPBE": 0.0}, "highest_filled_and_lowest_empty_level_from_the_upper_vacuum_eV": {"r²SCAN+rVV10": [-5.85, -5.18], "HSE06+rVV10": [-6.15, -5.05]}, "about": "This is the lowest form that was found from starts near the plain cut. One whose atoms have hopped to other sites could be lower.", "largest_move_as_the_opening_relaxed_A": 0.15}, "free_atom_moment_muB": {"r²SCAN+rVV10": 3.0, "HSE06+rVV10": 3.0, "rev-vdW-DF2": 3.0, "RPBE": 3.0}, "outcome": "From above the atom can stop at a height of 1.5 Å, but a way that never rises more than 0.1 eV above that leads on to a minimum that is 0.13 eV lower, in r²SCAN+rVV10 on the coarser k-mesh. So that minimum is taken as the landing. In r²SCAN+rVV10 the opening holds the atom 2.1 eV more tightly than the perfect sheet does, so getting away costs more than passing.", "energies": {"barrier_from_above_eV": {"r²SCAN+rVV10": 0.52, "HSE06+rVV10": 0.54, "rev-vdW-DF2": 0.41, "RPBE": 0.53}, "binding_energy_eV": {"r²SCAN+rVV10": 5.31, "HSE06+rVV10": 5.27, "rev-vdW-DF2": 5.39, "RPBE": 4.07}, "top_over_the_free_atom_eV": {"r²SCAN+rVV10": -4.79, "HSE06+rVV10": -4.73, "rev-vdW-DF2": -4.98, "RPBE": -3.54}, "deepest_minimum_over_the_solid_metal_eV": {"r²SCAN+rVV10": 0.48}, "top_over_the_solid_metal_eV": {"r²SCAN+rVV10": 1.0}, "deepest_minimum_over_an_adatom_on_the_perfect_sheet_eV": {"r²SCAN+rVV10": -2.1, "HSE06+rVV10": -2.42, "rev-vdW-DF2": -1.83, "RPBE": -1.47}, "top_over_an_adatom_on_the_perfect_sheet_eV": {"r²SCAN+rVV10": -1.57, "HSE06+rVV10": -1.88, "rev-vdW-DF2": -1.42, "RPBE": -0.93}}, "agreement": {"barrier_from_above": "The 4 functionals span 0.13 eV (25% of r²SCAN+rVV10's value), and agree on the sign.", "binding_energy": "The 4 functionals span 1.32 eV (25% of r²SCAN+rVV10's value), and agree on the sign.", "top_over_the_free_atom": "The 4 functionals span 1.44 eV (30% of r²SCAN+rVV10's value), and agree on the sign."}, "rates": {"about": "log₁₀ of the passages a second of an atom at the upper landing, by Arrhenius's law with an assumed, and not calculated, attempt frequency of 10¹³ per second. It leaves out getting away on the far side, and the atom's leaving by easier ways.", "at_100_C": {"r²SCAN+rVV10": 6.0, "HSE06+rVV10": 5.7, "rev-vdW-DF2": 7.5, "RPBE": 5.8, "spread_in_decades": 1.8}, "at_400_C": {"r²SCAN+rVV10": 9.1, "HSE06+rVV10": 9.0, "rev-vdW-DF2": 9.9, "RPBE": 9.0, "spread_in_decades": 1.0}}, "landing_from_above": {"height_A": 0.74, "nearest_neighbours_A": {"Mo": [2.36, 2.36, 2.38]}, "guest_hirshfeld_moment_muB": 0.07, "guest_bader_charge_e": -0.57, "largest_move_of_a_sheet_atom_A": 0.53, "cell_moment_muB": {"r²SCAN+rVV10": 1.0, "HSE06+rVV10": 1.0, "rev-vdW-DF2": 1.0, "RPBE": 1.0}, "highest_filled_and_lowest_empty_level_from_the_upper_vacuum_eV": {"r²SCAN+rVV10": [-5.83, -5.26], "HSE06+rVV10": [-6.15, -5.18]}}, "top_of_the_path": {"height_A": 0.0, "nearest_neighbours_A": {"Mo": [2.33, 2.33, 2.33]}, "guest_hirshfeld_moment_muB": 0.07, "guest_bader_charge_e": -0.62, "largest_move_of_a_sheet_atom_A": 0.58, "cell_moment_muB": {"r²SCAN+rVV10": 1.0, "HSE06+rVV10": 1.0, "rev-vdW-DF2": 1.0, "RPBE": 1.0}, "highest_filled_and_lowest_empty_level_from_the_upper_vacuum_eV": {"r²SCAN+rVV10": [-5.86, -5.68], "HSE06+rVV10": [-6.15, -5.48]}, "energy_of_bending_the_sheet_alone_eV": 1.79}, "path": {"about": "From above to below, in r²SCAN+rVV10, without the finer mesh. Energies count from the landing from above, and the images' include the smearing's entropy.", "steps": [{"minimum_eV": 0.0, "height_A": 0.74, "nearest_neighbours_A": {"Mo": [2.36, 2.36, 2.38]}}, {"hop": "climbed", "top_eV": 0.6, "images_height_A": [0.74, 0.45, 0.0, -0.46, -0.74], "images_eV": [0.0, 0.2, 0.6, 0.19, 0.0], "images_cell_moment_muB": [1.0, 1.0, 1.0, 1.0, 1.0]}, {"minimum_eV": 0.0, "height_A": -0.74, "nearest_neighbours_A": {"Mo": [2.36, 2.36, 2.38]}}], "crosses_this_far_from_the_axis_A": 0.0}, "structures": {"about": "Cartesian positions in Å, from r²SCAN+rVV10, of the guest and of 24 of the sheet's atoms about its way.", "cell": [[14.847, 8.572, 0.0], [-14.847, 8.572, 0.0], [0.0, 0.0, 17.0]], "empty": ["Mo 3.23 -1.87 0.00", "Mo 1.52 0.88 0.00", "S 3.18 0.02 1.52", "S 3.18 0.02 -1.52", "Mo 4.91 0.96 0.00", "Mo -1.52 0.88 0.00", "Mo -3.28 3.77 0.00", "S -1.61 2.75 1.52", "S -1.61 2.75 -1.52", "Mo 0.00 3.73 0.00", "S 1.61 2.75 1.52", "S 1.61 2.75 -1.52", "Mo 3.28 3.77 0.00", "Mo -1.62 -4.73 0.00", "Mo -3.23 -1.87 0.00", "S -1.57 -2.77 1.52", "S -1.57 -2.77 -1.52", "Mo 1.62 -4.73 0.00", "Mo 0.00 -1.75 0.00", "S 1.57 -2.77 1.52", "S 1.57 -2.77 -1.52", "Mo -4.91 0.96 0.00", "S -3.18 0.02 1.52", "S -3.18 0.02 -1.52"], "landing_from_above": ["Rh 0.07 -0.04 0.74", "Mo 3.31 -1.91 0.02", "Mo 1.93 1.20 -0.02", "S 3.37 0.03 1.52", "S 3.37 0.00 -1.53", "Mo 5.02 0.96 -0.01", "Mo -1.89 1.09 0.01", "Mo -3.33 3.87 0.00", "S -1.70 2.90 1.55", "S -1.68 2.90 -1.53", "Mo 0.01 3.80 0.02", "S 1.73 2.95 1.55", "S 1.70 2.97 -1.58", "Mo 3.34 3.91 -0.01", "Mo -1.71 -4.85 -0.01", "Mo -3.28 -1.91 0.02", "S -1.69 -2.97 1.55", "S -1.72 -2.96 -1.57", "Mo 1.68 -4.83 -0.01", "Mo -0.07 -2.27 -0.02", "S 1.66 -2.93 1.52", "S 1.69 -2.92 -1.53", "Mo -5.01 0.95 0.00", "S -3.36 0.03 1.55", "S -3.35 0.01 -1.53"], "top_of_the_path": ["Rh 0.00 0.00 0.00", "Mo 3.26 -1.88 0.00", "Mo 2.02 1.17 0.00", "S 3.41 0.03 1.55", "S 3.41 0.03 -1.55", "Mo 5.06 0.95 0.00", "Mo -2.02 1.16 0.00", "Mo -3.35 3.90 0.00", "S -1.73 2.94 1.55", "S -1.73 2.94 -1.55", "Mo 0.00 3.76 0.00", "S 1.73 2.94 1.55", "S 1.73 2.94 -1.55", "Mo 3.36 3.90 0.00", "Mo -1.70 -4.86 0.00", "Mo -3.26 -1.88 0.00", "S -1.68 -2.97 1.55", "S -1.68 -2.97 -1.55", "Mo 1.70 -4.86 0.00", "Mo 0.00 -2.33 0.00", "S 1.68 -2.96 1.55", "S 1.68 -2.96 -1.55", "Mo -5.06 0.95 0.00", "S -3.41 0.03 1.55", "S -3.41 0.03 -1.55"]}, "notes_on_the_results": {"doubts": ["The finer k-mesh moved r²SCAN+rVV10's barrier from 0.60 to 0.52 eV, so it probably depends on the cell's size too."]}, "run_times": ["relaxation with r²SCAN+rVV10 in our DFT code (3 atoms): 6 s on 8 vCPUs (AMD EPYC).", "starting structures, relaxed by the learned potential PET-MAD-S 1.6 (79 atoms): 63 s on 4 vCPUs (AMD EPYC).", "r²SCAN+rVV10 relaxations in our DFT code, with searches for lower electronic states, 18 runs (79 to 80 atoms): 144 to 722 s each on 16 vCPUs (AMD EPYC, Intel Xeon).", "a search for resting places and paths, by the learned potential PET-MAD-S 1.6 (80 atoms): 582 s on 8 vCPUs (Intel Xeon).", "r²SCAN+rVV10 climbing elastic band in our DFT code, with a search for lower electronic states at its top, 2 runs (80 atoms): 1,317 to 1,551 s each on 16 vCPUs (AMD EPYC).", "single points in our DFT code, with searches for lower electronic states, by r²SCAN+rVV10, rev-vdW-DF2, RPBE, 5 runs (1 to 80 atoms): 60 to 2,116 s each on 16 vCPUs (AMD EPYC, Intel Xeon).", "HSE06+rVV10 single point in our DFT code, started from r²SCAN+rVV10's, with searches for lower electronic states, 4 runs (1 to 80 atoms): 14 to 74 s each on one H200.", "single points in our DFT code, with searches for lower electronic states, by r²SCAN+rVV10 (79 atoms): 678 s on 16 vCPUs (AMD EPYC).", "r²SCAN+rVV10 relaxation of the solid metal in our DFT code (1 atoms): 10 s on 8 vCPUs (AMD EPYC)."]}